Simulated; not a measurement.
{"formula": "HoB4", "space_group": "P4/mbm", "property": "Seebeck coefficient against doping and temperature", "of": {"carriers": "electrons"}, "method": {"name": "Boltzmann equation at a constant relaxation time, on HSE06's bands without spin–orbit coupling, as our own script fitted them to its levels and r²SCAN's", "program": "Our DFT code and BoltzTraP2 26.3.1", "known_error": "In our tests on five undoped semimetals at 300 K, it had the wrong sign in two, and missed the measured coefficients by 8 to 79 μV/K, while it gave another, Fe₂VAl, a false gap of about 1 eV. In later tests with our DFT code on ScAs and WSi₂, whose bands overlap by over 1 eV, it had the right signs, and missed their small coefficients by up to 7 μV/K. Our only test on a doped crystal whose bands overlap by over 0.1 eV in r²SCAN was Cu₃SbSe₄, which is really a semiconductor, and there it missed measured coefficients by up to 370 μV/K. Those tests were with spin–orbit coupling."}, "notes": ["Each mass is that of one parabolic band with as many electrons and the same conductivity or Seebeck coefficient. Those are of the electrons alone, and count the undoped crystal's own among them.", "The values without an axis are for grains of all orientations side by side.", "While one sign of carrier conducts, the coefficient depends on how the relaxation time changes with energy, and not on its length. The second set of values has scattering in proportion to the density of states, which in doped crystals missed measurements by more, nearly always falling short, and sometimes had the wrong sign. Among undoped semimetals it had the measured sign in CoSi, NbP, NbAs, TaAs and ScAs, but on r²SCAN's bands not in Fe₂VAl.", "Doping only moves the Fermi level in the static crystal's bands, which is crude at 10²¹ per cm³. Phonon drag and polarons are left out, and whether the crystal can be so doped or so heated isn't calculated.", "The remaining notes are on the crystal's structure and ground state.", "Ho is calculated as trivalent, with its 4f electrons held in the core, so their moment and levels are left out. Its PAW file is pslibrary's, regenerated with an added f projector that was set by agreement with VASP."], "caution": "Some of these results are doubtful; see the notes after them.", "structure": {"cell": {"a": 7.071, "c": 3.998}, "sites": [["Ho", "4g", 0.1821, 0.6821, 0], ["B", "4e", 0, 0, 0.203], ["B", "4h", 0.4127, 0.9127, 0.5], ["B", "8j", 0.0386, 0.1761, 0.5]], "relaxed_in": "r²SCAN", "starting_structure": "a calculated one from the Materials Project"}, "values": {"seebeck_coefficient_microvolt_per_K": null}, "ground_state": {"method": "r²SCAN", "program": "our DFT code", "energy_above_hull_meV_per_atom": 0, "magnetic_order_without_4f_moments": "none"}, "notes_on_the_results": {"notes": ["The interpolation misses further points by about 12 meV, which is more than our check allows. So the figures are only a guide, and aren't counted as this crystal's values.", "The bands are r²SCAN's, corrected by a fit to HSE06's own levels at 79 k-points. Near the edges the fit misses a point that is left out of it by about 15 meV, on average.", "The bands have an overlap of 0.96 eV, against an overlap of 0.89 eV in r²SCAN. A narrow gap or an overlap can change much with the method, and these results with it. The 4f electrons of Ho are held in the core. That leaves out their moments, which would scatter the carriers, and their levels, which may lie in the gap and trap them.", "Within 0.3 eV of their bottom, the conduction bands have minima at Γ (one valley), at Z (one valley), at a point near k = (0, 0, 0.46) (2 valleys, 0.07 eV higher) and at a point near k = (0.42, 0.42, 0.1) (8 valleys, 0.14 eV higher). Here k is in the reciprocal axes of the conventional cell. Valleys with a barrier of under 15 meV between them count as one.", "These bands leave out spin–orbit coupling, which our DFT code can't give with the PAW files that we made to hold 4f in the core. It would change the coefficient wherever it splits or moves a band's edge. In VASP's r²SCAN, the bands have an overlap of 0.91 eV with it, and an overlap of 0.84 eV without.", "BoltzTraP2 interpolated the bands from 649 k-points that symmetry leaves distinct, and misses further points in and around the overlap by about 12 meV.", "If the real crystal has a gap, even HSE06 may leave it too narrow or closed, since the structure was relaxed without one, which can move the bonds that set it.", "The undoped crystal's own electrons and holes change the coefficient by 10 μV/K or more up to 10²¹ per cm³ at 300 K, up to 10²¹ at 600 K and up to 10²¹ at 900 K, and the second set's often at heavier doping and lower temperature too. Those values, of which some even have their sign reversed, hang on the overlap, and on giving electrons and holes the same relaxation time.", "The undoped values hang on the overlap, and the coefficient above all on the assumption that electrons and holes have the same relaxation time. At 600 and 900 K the two sets disagree even in its sign, so the bands alone don't settle it.", "The highest power factor is sought among the dopings of 10¹⁷ to 10²¹ per cm³ that give the coefficient the carriers' own sign, and leave the Fermi level within 0.5 eV of the overlap. At 300, 600 and 900 K it is still rising at one of those limits. At 300, 600 and 900 K its coefficient is under 100 μV/K in size, so the carriers' own conduction of heat would leave a poor thermoelectric."]}, "run_times": {"this_property": ["Our DFT code, r²SCAN single point with band energies, 4 runs (20 atoms, 252 k-points): from 9 s (bands at 30 k-points) to 14 s (bands at 252 k-points) on 16 vCPUs (AMD EPYC), summing to 45 s.", "Our DFT code, r²SCAN single point with band energies, 3 runs (20 atoms, 252 k-points): from 9 s (bands at 8 k-points) to 29 s (bands at 11 k-points) on 4 vCPUs, summing to 52 s.", "Gaussian-process model of a hybrid's correction to the bands, 4 runs: 2 s each on 4 vCPUs (Intel Xeon), summing to 8 s.", "Our DFT code, HSE06 single point with band energies, 3 runs (20 atoms, 32 k-points, light settings): from 2.9 min (bands at 20 k-points) to 4.9 min (bands at 28 k-points) on 16 vCPUs (AMD EPYC), summing to 11 min.", "BoltzTraP2, band interpolation and Boltzmann transport (20 atoms, 8 bands, 649 irreducible k-points): 12 s on 4 vCPUs (Intel Xeon).", "BoltzTraP2, band interpolation and search for valleys (20 atoms, 8 bands, 649 irreducible k-points): 12 s on 4 vCPUs (Intel Xeon).", "Together these used 3.3 vCPU-hours."]}}